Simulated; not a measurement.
{"formula": "Fr3FeF6", "space_group": "Fm-3m", "property": "effective masses", "method": {"name": "r²SCAN+U without spin–orbit coupling or phonons, as the bare bands' conductivity masses, averaged over each edge's carriers at 300 K", "program": "The DFT code and BoltzTraP2 26.3.1"}, "notes": ["The distance to the next band is the least at one k-point, among the states within 0.1 eV of the edge.", "The masses are averaged over magnetic domains.", "Spin–orbit coupling on its heavy atoms can change the masses markedly.", "The moments are held in their order, which a real crystal may have lost at 300 K. Another order, even of nearly the same energy, can halve or double a heavy mass.", "Values are capped at 50 mₑ. A heavier mass is only rough, and the interpolation's noise can make it far too light.", "These masses can depend strongly on the U, and with the same U two codes differed by a quarter in one of our tests. Real carriers in such a crystal may hop as small polarons, which are left out.", "The remaining notes are on the crystal's structure and ground state.", "Nearly all the compounds of Fr from which the hull is built are copies of like elements' compounds, so a missing competing phase is likelier than usual.", "In our tests on five chlorides and bromides, the gap in r²SCAN with a U was up to 1.5 eV too narrow. We have tested no fluoride, whose gap may be several eV too narrow.", "r²SCAN+U can choose the wrong magnetic order, or give one to a crystal that really has none."], "caution": "Some of these results are doubtful; see the notes after them.", "structure": {"cell": {"a": 9.639}, "sites": [["Fr", "4a", 0, 0, 0], ["Fr", "8c", 0.25, 0.25, 0.25], ["Fe", "4b", 0.5, 0.5, 0.5], ["F", "24e", 0.298, 0, 0]], "relaxed_in": "r²SCAN+U (U = 2.5 eV on Fe)", "starting_structure": "a guess, made by putting other elements into another crystal's structure, with its cell estimated from like compounds, by learned potentials and a fit to DFT's volumes"}, "values": {"electron_mass_mₑ": "over 50", "electron_density_of_states_mass_mₑ": 38, "effective_density_of_conduction_states_at_300_K_per_cm3": 5.8e+21, "distance_to_the_next_conduction_band_of_its_spin_eV": 0.0, "hole_mass_mₑ": "over 50", "hole_density_of_states_mass_mₑ": 32, "effective_density_of_valence_states_at_300_K_per_cm3": 4.5e+21, "distance_to_the_next_valence_band_of_its_spin_eV": 0.0}, "ground_state": {"method": "r²SCAN+U", "program": "dft", "energy_above_hull_meV_per_atom": 0, "magnetic_order": "antiferromagnetic"}, "notes_on_the_results": {"notes": ["Electrons: 130 mₑ in all directions. Their density-of-states mass, with all bands and valleys, is 37.6 mₑ. At the edge's own wavevector, the next band of its spin lies 0.04 eV higher. Among the states within 0.1 eV of the edge, that vertical distance falls to zero.", "Holes: 71 mₑ in all directions. Their density-of-states mass, with all bands and valleys, is 31.7 mₑ. At the edge's own wavevector, the next band of its spin lies 0.01 eV lower. Among the states within 0.1 eV of the edge, that vertical distance falls to zero.", "The magnetic cell is twice as large as the crystal's primitive cell. That folds the bands, so the next band can be the same one, brought from another wavevector.", "The interpolation failed our checks on a uniform k-mesh of 108 points, so these masses are from one of 392, with any finer points near the band edges."], "on_the_method": {"known_error": "We have no test on magnets or on bands as narrow as its electrons' and holes', whose masses depend strongly on the functional and the U, and whose real carriers often hop as small polarons."}}, "run_times": {"this_property": ["r²SCAN+U single point with band energies, 9 runs (20 atoms, 108 k-points, spin-polarised): from 14 s (bands at 16 k-points) to 4.2 min (bands at 320 k-points) on 16 vCPUs, summing to 14 min.", "BoltzTraP2, band interpolation and Boltzmann transport, 2 runs (20 atoms, 10 bands): 4 s (16 irreducible k-points) and 5 s (188 irreducible k-points) on 4 vCPUs.", "Together these used 3.6 vCPU-hours."]}}